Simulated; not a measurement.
{"property": "adsorption energy", "adsorbate": "CF2", "adsorbate_name": "difluorocarbene", "adsorbate_formula": "CF2", "surface": "bare monoclinic WO₃(001)", "series": ["Adsorption of CF2 on bare oxides, changing the oxide"], "definition": "The energy of the slab with one adsorbate, less those of the relaxed clean slab and the free adsorbate, so that a negative one means binding. It has no zero-point, thermal or spin–orbit term.", "method": "Plane-wave PAW DFT, with a dipole correction and Gaussian smearing of 0.01 eV, extrapolated to none. r²SCAN+rVV10 relaxed the slabs at a cutoff of 570 eV with a shifted 2×2 mesh. rev-vdW-DF2, RPBE-D3 and HSE06-D3 are self-consistent single points on those structures, at 510 eV. D3 is the dftd3 library's, with zero damping for RPBE and Becke–Johnson damping for HSE06. The free adsorbate is in a box, at Γ. The DFT code's cutoffs are the middle of a smooth edge, and its single points have its search for lower electronic states. Its runs with the adsorbate are spin-polarised, with a free moment. This state may have a partly filled band, so it and the clean slab also had single points with a shifted 4×4 mesh. Those lower its energy in r²SCAN+rVV10 by 0.31 eV (14% of the first value), and give the values here. The structures were relaxed on the first mesh, from which the levels, moments and other properties come too. The lowest few structures were ranked again on the denser mesh, which gives the other relaxed structures' energies.", "slab": "The slab was cut from the bulk crystal, with 4 layers of octahedra, of which the lowest 2 are held. Half of the outer W keep their upright O. Its back is bare and relaxed. Its cell has 96 O and 32 W, and one adsorbate on one side, which is 0.92 per nm².", "search": "The learned potential PET-MAD with D3 proposed poses from 80 starts and 24 further moves. DFT took a few steps in 8 trials, and went on to relax 3. The search was for the whole molecule, and didn't look for its reactions, whose products may lie much lower. Starts were put in contact, so a barrier may lie between the gas and a structure here.", "known_errors": "Against 25 measured energies of small molecules on bare MgO, TiO₂ and ZnO, r²SCAN+rVV10 passed our check. It missed them by 0.12 eV on average (20% of their mean), always binding too strongly, and changes between like cases by 0.08 eV (23%). The other methods' errors in the energies were 9% in rev-vdW-DF2, 17% in RPBE-D3, 24% in HSE06-D3 and 19% in ωB97M-V. None of those adsorbates had F, so this case counts as unchecked. In 76 adsorptions of molecules on silicon and, less often, its oxide and nitride, mostly weak ones, the mean differences from our values corrected to CCSD(T) were 8% (0.05 eV) for r²SCAN+rVV10, 10% for rev-vdW-DF2, 12% for ωB97M-V, 15% for RPBE-D3 and 17% for HSE06-D3. In 70 random cases, two searches that were at least as thorough as this one differed by over 0.05 eV in five (by up to 1.2 eV, or about 50%), and in a sixth only one of them found a minimum with the molecule whole. So a lower structure is missed in a few per cent or more. In 25 cases, 1.3 to 2 times the area moved the energy by 0.02 eV on average (1%), and 0.19 at most. In 27 cases on nine crystalline faces, a slab half as thick again moved it by 0.01 eV on average (1%) and 0.08 at most, but on rutile TiO₂(110) the thickness moved it by up to 0.3 eV (12%).", "notes": ["The crystal's relaxed lattice is up to 2.5% from the measured one (Acta Cryst. B 25, 1420), and the slab's W planes lie 3 to 4% further apart than in that relaxed crystal."], "doubts": ["Some of these results are doubtful; see the notes after them."], "why_null": {"HSE06-D3": "It was run only on the first mesh, which is too coarse for this state."}, "energy_from_the_free_adsorbate_on_the_first_mesh_which_is_too_coarse_eV": {"r²SCAN+rVV10": -2.15, "rev-vdW-DF2": -1.94, "RPBE-D3": -1.28, "HSE06-D3": -1.94}, "in_r²SCAN+rVV10": {"geometry": {"about": "A bond here is a distance within 0.4 Å of the sum of two covalent radii, or 0.3 Å with H.", "binding": "Its C is bonded to 2 O of the surface.", "bonds_to_the_surface": {"adsorbate C (which had bonds to 2 F) to surface O (which had bonds to 1 W)": {"ang": [1.35], "bond_index_ICOBI": [1.0]}, "adsorbate C (which had bonds to 2 F) to surface O (which had bonds to 2 W)": {"ang": [1.39], "bond_index_ICOBI": [0.92]}}, "height_of_its_lowest_C_over_the_outermost_O_ang": -0.13, "its_most_changed_bonds_free_and_adsorbed_ang": {"C–F": [[1.305, 1.341], [1.305, 1.338]]}, "angles_free_and_adsorbed_deg": {"at its bonded C": [[104.5], [106.9]]}, "largest_move_in_the_slab_but_for_H_ang": {"W": 0.47}, "shortest_distance_to_its_periodic_images_ang": 8.77}, "parts_of_the_energy_on_the_first_mesh_eV": {"straining_the_slab": 4.5, "straining_the_adsorbate": 0.07, "joining_the_two_in_those_shapes": -6.72}, "rVV10's_term_within_the_whole_eV": -0.23, "bader_charges_e": {"net_on_the_adsorbate's_atoms": 1.1, "at_its_closest_bonds_before_and_after": {"surface O (which had bonds to 1 W)": [-0.79, -1.11], "adsorbate C (which had bonds to 2 F)": [1.37, 2.42], "surface O (which had bonds to 2 W)": [-1.11, -1.21]}}, "dipole_of_the_free_adsorbate_debye": 0.68, "shift_of_the_vacuum_level_on_adsorption_eV": -0.14, "moments_muB": {"free_adsorbate": 0.0, "clean_slab": 0.0, "slab_with_the_adsorbate": 1.12, "of_which_on_the_adsorbate_by_hirshfeld": 0.0, "largest_on_an_atom_of_the_slab": {"W": 0.1}}, "vibrations": {"about": "Harmonic and unscaled. The slab is fixed but for atoms bonded to the adsorbate (unless 6.5 or more times as heavy as their partner), so some modes are partly the slab's. The zero-point change is with all of it fixed. The adsorbed list has only modes with over 12% of their kinetic energy on the adsorbate. Modes against the surface are rough, and those under 100 cm⁻¹ aren't listed.", "free_per_cm": [1214, 1086, 669], "adsorbed_per_cm": [1200, 1144, 1062, 938, 784, 678, 621, 556, 465, 406, 241, 220, 164, 131], "change_of_zero_point_energy_on_adsorption_eV": 0.15}, "other_relaxed_structures": [{"binding": "Its C is bonded to 2 O of the surface.", "closest_bonds": ["adsorbate C (which had bonds to 2 F) to surface O (which had bonds to 1 W), 1.33 Å", "adsorbate C (which had bonds to 2 F) to surface O (which had bonds to 2 W), 1.41 Å"], "moment_muB": 0.0, "energy_from_the_same_zero_eV": -2.34}, {"binding": "It has become CF2O (with O from the slab, with no bond to the surface). Within the slab 1 W–O bond opened and 1 W–O bond formed.", "moment_muB": 0.0, "energy_from_the_same_zero_eV": -2.28}], "structure": {"about": "In Å, from the slab's nearest atom, with z along the outward normal.", "cell_ang": [[10.416, 0.0, 0.0], [-0.042, 10.416, 0.0], [0.0, 0.0, 33.0]], "adsorbate": ["C 1.10 -0.79 0.04", "F 2.11 -0.21 0.69", "F 0.86 -1.95 0.65"], "nearest_atoms_of_the_slab": ["O 0.00 0.00 0.00", "O 1.45 -0.97 -1.30", "W -0.15 0.39 -1.91", "O 1.31 -3.53 -1.54", "O 1.13 1.71 -1.73", "W 2.61 -2.40 -2.23", "O 5.27 0.00 0.27", "O -1.18 -1.14 -2.19", "O 3.73 1.47 -1.52", "O 3.97 -1.19 -1.86", "O 0.03 -5.19 0.25", "O -1.40 -3.68 -1.57", "W 0.04 -4.99 -1.42", "W 5.22 0.22 -1.40"]}}, "orbital_levels_from_the_vacuum_eV": {"about": "A thin slab's edges differ from a thick crystal's, and may be those of either face. An empty level within 1.2 eV of the vacuum is left out.", "r²SCAN+rVV10": {"clean_slab_over_the_whole_zone": {"highest_filled": -8.24, "lowest_empty": -6.9}, "free_adsorbate": {"highest_filled": -7.59, "lowest_empty": -3.33}, "clean_slab_on_the_mesh": {"highest_filled": -8.37, "lowest_empty": -6.31}, "with_the_adsorbate_on_the_mesh": {"highest_filled": -6.2, "lowest_empty": -6.18, "shares_of_those_on_the_adsorbate": [0.0, 0.0]}}, "HSE06": {"clean_slab_over_the_whole_zone": {"highest_filled": -8.99, "lowest_empty": -6.78}, "free_adsorbate": {"highest_filled": -8.5, "lowest_empty": -2.8}, "clean_slab_on_the_mesh": {"highest_filled": -9.12, "lowest_empty": -6.17}, "with_the_adsorbate_on_the_mesh": {"highest_filled": -6.16, "lowest_empty": -6.15, "shares_of_those_on_the_adsorbate": [0.0, 0.0]}}}, "notes_on_the_results": {"doubts": ["In HSE06, the DFT code gave the warnings excitonic_instability and unstable_filling for the slab with the adsorbate.", "Its unpaired spin is spread over the slab in r²SCAN+rVV10. A self-trapped state, which could be lower, above all in a hybrid, wasn't searched for.", "With the adsorbate the slab has little or no gap in r²SCAN+rVV10, so the energy may depend more than usual on the cell, the mesh and the functional."]}, "runs_below": "They are those on the slab with its adsorbate, and any that ran out of memory. The references' had like inputs, and are left out with their warnings. The first steps were stopped after six on purpose, which the DFT code can call a failure.", "run_times": ["search for poses with the learned potential PET-MAD-S 1.6.0 and D3 (131 atoms): 1,489 s on 16 vCPUs (AMD EPYC).", "r²SCAN+rVV10 first steps from several poses in the DFT code, 2 runs (131 atoms): 1,167 to 1,226 s each on 8 vCPUs (AMD EPYC).", "r²SCAN+rVV10 relaxation, 3 runs (131 atoms): 251 to 945 s each on 8 vCPUs (AMD EPYC, Intel Xeon).", "r²SCAN+rVV10 forces at displaced structures, for vibrations, in the DFT code (131 atoms): 3,255 s on 8 vCPUs (Intel Xeon).", "r²SCAN+rVV10 single point, 6 runs (131 atoms): 864 to 4,609 s each on 16 vCPUs (AMD EPYC, Intel Xeon).", "r²SCAN+rVV10 relaxation, 3 runs (131 atoms): 715 to 1,118 s each on 16 vCPUs (Intel Xeon).", "rev-vdW-DF2 and RPBE single points (131 atoms): 385 s on 16 vCPUs (AMD EPYC).", "run in the DFT code that needed more memory: 1,087 s on 16 vCPUs (AMD EPYC).", "run in the DFT code that needed more memory: 3,346 s on 32 vCPUs (Intel Xeon).", "HSE06 single point (131 atoms): 3,497 s on 60 vCPUs (AMD EPYC).", "r²SCAN+rVV10 forces at displaced structures, for vibrations, in the DFT code (131 atoms): 9,599 s on 16 vCPUs (Intel Xeon).", "r²SCAN+rVV10 single point, 3 runs (131 atoms): 585 to 850 s each on 32 vCPUs (AMD EPYC, Intel Xeon).", "rev-vdW-DF2 single point (131 atoms): 535 s on 32 vCPUs (AMD EPYC).", "RPBE single point (131 atoms): 343 s on 32 vCPUs (AMD EPYC)."]}